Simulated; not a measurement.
{"formula": "RbCuZnS2", "space_group": "Cmme", "property": "effective masses", "method": {"name": "r²SCAN without spin–orbit coupling or phonons, as the bare bands' conductivity masses, averaged over each edge's carriers at 300 K", "program": "The DFT code and BoltzTraP2 26.3.1", "known_error": "In our tests against HSE06 with spin–orbit coupling, r²SCAN's mean masses were 8% off for the electrons of 12 semiconductors and 13% off for the holes of nine, which were mostly too light."}, "notes": ["A carrier's mass is the harmonic mean over directions.", "The distance to the next band is the least at one k-point, among the states within 0.1 eV of the edge.", "Coordinates of k are in the reciprocal axes of the conventional cell.", "The remaining notes are on the crystal's structure and ground state.", "r²SCAN puts Cu's and Ag's filled d levels too high, so such a compound's gap is typically 0.6 to 1.1 eV too narrow, and can close."], "caution": "Some of these results are doubtful; see the notes after them.", "values": {"electron_mass_mₑ": 0.45, "electron_masses_by_direction_mₑ": {"along c": 0.4, "along a": 0.44, "along b": 0.54}, "electron_density_of_states_mass_mₑ": 0.44, "effective_density_of_conduction_states_at_300_K_per_cm3": 7.4e+18, "conduction_bottom_at": "zone-boundary point k = (0, 1, 0)", "distance_to_the_next_conduction_band_eV": 0.24, "hole_mass_mₑ": 1.5, "hole_masses_by_direction_mₑ": {"along a": 0.68, "along c": 4.1, "along b": 4.3}, "hole_density_of_states_mass_mₑ": 3.5, "effective_density_of_valence_states_at_300_K_per_cm3": 1.6e+20, "valence_top_at": "Γ", "distance_to_the_next_valence_band_eV": 0.28}, "structure": {"cell": {"a": 5.945, "b": 13.419, "c": 5.822}, "sites": [["Rb", "4g", 0, 0.25, 0.2393], ["Cu", "4c", 0, 0, 0], ["Zn", "4b", 0.25, 0, 0.5], ["S", "8m", 0, 0.1019, 0.716]], "relaxed_in": "r²SCAN", "starting_structure": "a calculated one from the Alexandria database"}, "ground_state": {"method": "r²SCAN", "program": "dft", "energy_above_hull_meV_per_atom": 19, "magnetic_order": "none"}, "notes_on_the_results": {"notes": ["HSE06 puts the valence top at zone-boundary point k = (0, 0, 0.5), so the holes' masses may differ from these."]}, "run_times": {"this_property": ["r²SCAN single point with band energies (10 atoms, 36 k-points, bands at 50 k-points): 7 s on 4 vCPUs (AMD EPYC).", "r²SCAN single point with band energies, 5 runs (10 atoms, 36 k-points): from 5 s (bands at 249 k-points) to 16 s (bands at 320 k-points) on 16 vCPUs, summing to 53 s.", "BoltzTraP2, band interpolation and Boltzmann transport (10 atoms, 5 bands, 633 irreducible k-points): 19 s on 4 vCPUs (Intel Xeon).", "Together these used 16 vCPU-minutes."]}}